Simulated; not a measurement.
{"reaction": "[Mn(H₂O)₆]²⁺ + NO₃⁻ ⇌ [Mn(NO₃)(H₂O)₅]⁺ + H₂O", "what": "Binding of NO₃⁻, to give Mn(II) with 1 × nitrate, at a net charge of +1", "ligand": {"name": "nitrate", "as_a_neutral_molecule": "HNO₃", "SMILES_without_its_movable_protons,_and_with_its_donors_numbered": "[O-:1][N+]([O-:2])=[O:3]"}, "about": "An equilibrium in water at 25 °C and infinite dilution, of the sort that decides what wet etches, cleans and polishes dissolve and keep in solution. A complex here has one central atom, and is given in its lowest form found, with whatever number of bound waters that has. Ions and ligands are crossed to fill series, so many of these species would really precipitate, polymerise or react further, or form too slowly to be seen, and none of that is considered.", "series": ["Binding of NO₃⁻, to give M(II) with 1 × nitrate, at a net charge of +1", "Binding of L, with a charge of −1, to give Mn(II) with 1 × L, at a net charge of +1", "Binding of NO₃⁻, to give Mn(II) with n × nitrate, at a net charge of +2 − n"], "method": {"solvent": "There are two models of the water, both inside a continuum. The fuller one gives each solute 12 explicit outer waters, beyond any that are bound to its centre. The other has no outer waters. The continuum has no hydrogen bonds, and hydrates small or highly charged ions too weakly, so without outer waters a reaction that neutralises charge is often too favourable by many powers of ten.", "structures": "The learned potential OrbMol-v2, with a cheap continuum and corrections from DFT, searched the number of bound waters, the donors, the protons' places, the shape and the conformation. The lowest forms were then relaxed in B3LYP-D4 by PySCF, in C-PCM water with SMD's radii, with def2-SVP on H to F, def2-TZVP on heavier atoms (less the main groups' f functions), and diffuse functions on N, chalcogens and halogens. They were ranked by their free energy in ωB97M-V, the main method, less 8 kJ/mol for each bound water, which is our estimate of its gain from outer waters. The lowest was given outer waters, as were any close second and any likely form with one or two more bound waters, which may last only among outer ones. The lowest of those was then taken, by that method and the potential's vibrations, or by DFT's own where those were in doubt. It's used in every method. The model with no outer waters uses the form from which that cluster was begun, which needn't be its own lowest. Except under its clusters, a species is described below as it is with no outer waters.", "outer_waters": "The learned potential searched about 250 arrangements of the outer waters on that form, and B3LYP-D4 relaxed the whole of the likeliest cluster in which the solute keeps its protons and ligands. Its vibrations are from one-sided differences of DFT's forces, less the potential's estimate of their anharmonic error. A solute X has the chemical potential of X(H₂O)₁₂, less that of (H₂O)₁₂ at a twelfth of the liquid's concentration. One minimum so stands for the liquid's many arrangements. Bound waters may come off as it relaxes, which leaves more than 12 outer ones, and those further ones are subtracted at water's own chemical potential. The solute's conformation isn't searched again among the waters, so it may keep an inner hydrogen bond that they would really open. A free ligand, or an ion with only water's ligands, usually has the mean of two or three independent searches. Any CCSD(T) value with outer waters is ωB97M-V's, plus what CCSD(T) changes in the reaction without them, in which each proton is for this counted as H₃O⁺ less H₂O. There is none if a species has another form among the waters.", "free_energies": "All methods share the terms for nuclear motion: a rigid rotor with B3LYP-D4's unscaled harmonic vibrations, from differences of its forces, with Grimme's free-rotor entropy for modes under about 100 cm⁻¹. Small imaginary wavenumbers, which waters' nearly free turns often give, count as real. The terms include the spin's multiplicity and the symmetry number, which for a complex and its clusters is that of its donors on the nearest ideal polyhedron, halved if it's chiral and its ligand isn't. A linear complex has the whole molecule's, if that is larger. Other forms, conformers and orbital degeneracy aren't counted. Solutes are at 1 mol/L, and water is the pure liquid.", "energies": "Final energies are single points by PySCF, in the def2-TZVPD basis with density fitting, in SMD's continuum of water at 25 °C, with SMD18's radii for Br and I and at least 2 Å for each metal. Elements past Kr have def2's scalar-relativistic core potentials, and there is no other relativity, no spin–orbit coupling and no counterpoise correction. The second continuum is C-PCM, with 1.2 times the van der Waals radii (1.32 Å for H, and at least 2.4 Å for metals) and no surface tensions. The values in a vacuum are on the same structures. There most ions with two or more negative charges don't bind their last electrons, which only the basis holds in. Open shells are unrestricted. Several fillings of the centre's open shell were tried where its levels lie close.", "water": "With outer waters, a water molecule's chemical potential is the step from (H₂O)₁₂ to (H₂O)₁₃, by the means of about 16 searches of each. Without them, it's that of one molecule in the continuum, at 55.34 mol/L.", "properties": "Charges, spins and Wiberg's bond orders are of ωB97M-V's orbitals in SMD, in intrinsic atomic orbitals that are built on the free atoms' Hartree–Fock orbitals. The frontier levels are that calculation's too, where the lowest empty one is often a diffuse state, and the dipole is about the centre of mass.", "tests": "Of 464 species that were searched again with twice the starts, 13 came out over 14 kJ/mol lower with outer waters, which is 2.5 powers of ten in a constant, and 13 as much higher. The largest fall was 25 kJ/mol. Of 925 searches of outer waters on ions that had several, 1 ended over 25 kJ/mol above their middle one, or the lower of two. Such a stray is left out, but wouldn't be noticed in a complex with a ligand, which nearly always has only one. In 189 reactions with no outer waters, ωB97M-V/def2-QZVPPD was 2.9 kJ/mol from the main method on average (4.2% of their free energies' mean size). In 189 reactions with no outer waters, ωB97M-V by Psi4 was 0.9 kJ/mol from the main method on average (1.3% of their free energies' mean size).", "runs": "The runs below include those on rival forms, whose warnings needn't apply to the forms that are used."}, "results": [{"model": "with 12 outer waters", "equation": "[Mn(H₂O)₆]²⁺ + NO₃⁻ ⇌ [Mn(NO₃)(H₂O)₅]⁺ + H₂O", "known_error": "Against 553 binding constants that were measured, or follow from measured constants, ωB97M-V's values with 12 outer waters were 2.5 powers of ten off on average (50% of their mean size), with a mean error of +1.8. The other methods' average misses were: PBE0-D3(BJ) 3.3, r²SCAN-D4 2.9, CCSD(T) 2.5 (on 131). Between like-charged cases that differ only in the ion or the ligand, the 2741 changes were off by 67% of their measured mean size, and 92% of the 1754 of a power of ten or more had the right sign. Within one oxidation state, the 2708 changes were off by 67% of their measured mean size, and 92% of the 1736 of a power of ten or more had the right sign. The check of ωB97M-V, whose marks were 2 powers of ten, 50% and 85%, was missed. For the 270 with a ligand that we class, like this one, as binding by one donor, the mean error was +0.3, with a standard deviation of 1.9. For the 137 with this case's charges, the mean error was +1.3, with a standard deviation of 2.0. For the 22 with this ion, the mean error was +1.9, with a standard deviation of 3.3. For the 27 with this ligand, the mean error was +0.6, with a standard deviation of 1.5.", "scatter": "Independent searches of one solute's outer waters scatter by about 6 kJ/mol, which here is a standard deviation of about 1.4 in the value.", "log₁₀ K of binding": {"ωB97M-V": -0.1, "PBE0-D3(BJ)": 0.4, "r²SCAN-D4": 0.3}, "agreement": "The 3 methods differ in sign, and span 0.5. They share the structures and the model of the water, whose errors aren't in that spread."}, {"model": "with no outer waters", "equation": "[Mn(H₂O)₆]²⁺ + NO₃⁻ ⇌ [Mn(NO₃)(H₂O)₅]⁺ + H₂O", "known_error": "Against 553 binding constants that were measured, or follow from measured constants, ωB97M-V's values with no outer waters were 9.3 powers of ten off on average (185% of their mean size), with a mean error of +9.3. The other methods' average misses were: PBE0-D3(BJ) 10.0, r²SCAN-D4 10.1, LC-ωPBE-D3(BJ) 10.4, CCSD(T) 9.1 (on 188). Between like-charged cases that differ only in the ion or the ligand, the 2741 changes were off by 121% of their measured mean size, and 93% of the 1754 of a power of ten or more had the right sign. Within one oxidation state, the 2708 changes were off by 120% of their measured mean size, and 93% of the 1736 of a power of ten or more had the right sign. The check of ωB97M-V, whose marks were 2 powers of ten, 50% and 85%, was missed. For the 270 with a ligand that we class, like this one, as binding by one donor, the mean error was +6.9, with a standard deviation of 5.1. For the 137 with this case's charges, the mean error was +7.7, with a standard deviation of 4.2. For the 22 with this ion, the mean error was +7.7, with a standard deviation of 5.3. For the 27 with this ligand, the mean error was +2.0, with a standard deviation of 1.7.", "log₁₀ K of binding": {"ωB97M-V": 1.5, "PBE0-D3(BJ)": 1.5, "r²SCAN-D4": 2.1, "LC-ωPBE-D3(BJ)": 1.1}, "agreement": "The 4 methods agree in sign, and span 1.0, or 67% of ωB97M-V's value. They share the structures and the model of the water, whose errors aren't in that spread.", "in_another_continuum": {"ωB97M-V in C-PCM": 3.7}}], "free_energy's_parts_kJ_per_mol": {"ωB97M-V energy in a vacuum": -750.5, "ωB97M-V SMD solvation": 727.7, "B3LYP-D4 nuclear motion, with spin and symmetry": 14.3, "total with no outer waters": -8.5, "ωB97M-V change to the model with outer waters": 9.3, "total with 12 outer waters": 0.8}, "species": [{"species": "[Mn(H₂O)₆]²⁺", "spin": "sextet", "spins_tried": ["sextet"], "ωB97M-V_⟨S²⟩": 8.752, "coordination_number": 6, "shape": "octahedral", "bonds_to_the_centre": [{"donor": "H₂O", "B3LYP-D4_lengths_Å": [2.21, 2.212, 2.213, 2.213, 2.215, 2.215], "ωB97M-V_bond_orders": [0.15, 0.15, 0.15, 0.15, 0.15, 0.15]}], "ωB97M-V_charges_e": {"Mn": 1.48, "H₂O, on average": 0.09}, "ωB97M-V_spin_on_the_centre": 4.81, "most_positive_proton": {"on": "O", "ωB97M-V_charge_e": 0.435, "B3LYP-D4_bond_length_Å": 0.971}, "ωB97M-V_levels_eV": {"highest filled": -10.016, "lowest empty": 0.285}, "ωB97M-V_dipole_D": 3.4, "ωB97M-V_SMD_solvation_energy_kJ_per_mol": -900.8, "B3LYP-D4_zero_point_energy_kJ_per_mol": 376.2, "symmetry_number": 24, "searched": {"relaxations by the learned potential": 264, "constitutions ranked by DFT": 10, "forms that DFT began to relax": 6}, "other_forms": [{"form": "[Mn(H₂O)₇]²⁺", "spin": "sextet", "shape": "capped trigonal prismatic", "donors": {"H₂O": 7}, "free_energy_above_it_with_no_outer_waters_kJ_per_mol": {"ωB97M-V": 15.7, "PBE0-D3(BJ)": 20.6, "r²SCAN-D4": 13.2, "LC-ωPBE-D3(BJ)": 22.6}}, {"form": "[Mn(H₂O)₅]²⁺", "spin": "sextet", "shape": "trigonal bipyramidal", "donors": {"H₂O": 5}, "free_energy_above_it_with_no_outer_waters_kJ_per_mol": {"ωB97M-V": 18.7, "PBE0-D3(BJ)": 15.2, "r²SCAN-D4": 19.7, "LC-ωPBE-D3(BJ)": 13.6}}], "forms_compared_with_outer_waters": {"about": "Each is from its own search, and as DFT left it. Their free energies are by ωB97M-V and the learned potential's vibrations, and are unsure by about 10 kJ/mol. ", "forms": [{"form": "[Mn(H₂O)₆]²⁺", "spin": "sextet", "shape": "octahedral", "donors": {"H₂O": 6}, "free_energy_kJ_per_mol": 0}, {"form": "[Mn(H₂O)₇]²⁺", "spin": "sextet", "shape": "capped trigonal prismatic", "donors": {"H₂O": 7}, "free_energy_kJ_per_mol": 14}]}, "its_clusters_with_outer_waters": [{"hydrogen_bonds_given_to_the_outer_waters": 12, "hydrogen_bonds_taken_from_them": 3, "ωB97M-V_charge_on_them_e": 0.6, "B3LYP-D4_bonds_to_the_centre_Å": {"H₂O": [2.188, 2.193, 2.224, 2.242, 2.256, 2.274]}, "ωB97M-V_chemical_potential_less_that_with_no_outer_waters_kJ_per_mol": -12.7}, {"hydrogen_bonds_given_to_the_outer_waters": 12, "hydrogen_bonds_taken_from_them": 4, "ωB97M-V_charge_on_them_e": 0.56, "B3LYP-D4_bonds_to_the_centre_Å": {"H₂O": [2.191, 2.219, 2.229, 2.239, 2.254, 2.256]}, "ωB97M-V_chemical_potential_less_that_with_no_outer_waters_kJ_per_mol": -19.8}]}, {"species": "NO₃⁻", "spin": "singlet", "ωB97M-V_most_negative_donor's_charge_e": -0.6, "ωB97M-V_levels_eV": {"highest filled": -9.76, "lowest empty": 1.329}, "ωB97M-V_dipole_D": 0.0, "ωB97M-V_SMD_solvation_energy_kJ_per_mol": -255.6, "B3LYP-D4_zero_point_energy_kJ_per_mol": 36.6, "symmetry_number": 6, "searched": {"relaxations by the learned potential": 132, "constitutions ranked by DFT": 1, "forms that DFT began to relax": 1}, "its_clusters_with_outer_waters": [{"hydrogen_bonds_given_to_the_outer_waters": 0, "hydrogen_bonds_taken_from_them": 5, "ωB97M-V_charge_on_them_e": -0.22, "ωB97M-V_chemical_potential_less_that_with_no_outer_waters_kJ_per_mol": 8.0}, {"hydrogen_bonds_given_to_the_outer_waters": 0, "hydrogen_bonds_taken_from_them": 5, "ωB97M-V_charge_on_them_e": -0.22, "ωB97M-V_chemical_potential_less_that_with_no_outer_waters_kJ_per_mol": 6.3}, {"hydrogen_bonds_given_to_the_outer_waters": 0, "hydrogen_bonds_taken_from_them": 6, "ωB97M-V_charge_on_them_e": -0.24, "ωB97M-V_chemical_potential_less_that_with_no_outer_waters_kJ_per_mol": 8.5}]}, {"species": "[Mn(NO₃)(H₂O)₅]⁺", "spin": "sextet", "spins_tried": ["sextet"], "ωB97M-V_⟨S²⟩": 8.752, "coordination_number": 6, "shape": "octahedral", "opposite_each_other": ["H₂O and H₂O", "H₂O and H₂O", "H₂O and O of NO₃"], "bonds_to_the_centre": [{"donor": "O of NO₃", "B3LYP-D4_lengths_Å": [2.218], "ωB97M-V_bond_orders": [0.15]}, {"donor": "H₂O", "B3LYP-D4_lengths_Å": [2.205, 2.205, 2.207, 2.216, 2.217], "ωB97M-V_bond_orders": [0.15, 0.15, 0.16, 0.15, 0.15]}], "ωB97M-V_charges_e": {"Mn": 1.47, "NO₃": -0.84, "H₂O, on average": 0.07}, "ωB97M-V_spin_on_the_centre": 4.81, "most_positive_proton": {"on": "O", "ωB97M-V_charge_e": 0.436, "B3LYP-D4_bond_length_Å": 0.971}, "ωB97M-V_levels_eV": {"highest filled": -9.737, "lowest empty": 0.408}, "ωB97M-V_dipole_D": 19.2, "ωB97M-V_SMD_solvation_energy_kJ_per_mol": -397.9, "B3LYP-D4_zero_point_energy_kJ_per_mol": 356.8, "symmetry_number": 4, "searched": {"relaxations by the learned potential": 528, "constitutions ranked by DFT": 26, "forms that DFT began to relax": 12}, "other_forms": [{"form": "[Mn(NO₃)(H₂O)₄]⁺", "spin": "sextet", "shape": "octahedral", "donors": {"O of NO₃": 2, "H₂O": 4}, "free_energy_above_it_with_no_outer_waters_kJ_per_mol": {"ωB97M-V": -1.4, "PBE0-D3(BJ)": -0.5, "r²SCAN-D4": 0.5, "LC-ωPBE-D3(BJ)": -4.1}}], "B3LYP-D4_harmonic_wavenumbers_cm⁻¹": "40i 9i 33 57 66 67 91 97 100 103 108 112 116 119 161 179 199 228 275 296 298 304 320 327 335 349 352 488 490 492 494 506 711 752 775 819 1109 1334 1445 1574 1574 1576 1577 1584 3483 3750 3753 3754 3756 3799 3825 3828 3831 3832", "B3LYP-D4_atoms_Å": "Mn 0.000 0.000 0.000; O -1.716 2.636 2.964; N -1.005 2.280 2.018; O -1.074 1.079 1.613; O -0.227 3.083 1.461; O 1.055 -1.066 -1.615; O -1.565 0.693 -1.407; O 1.381 -0.766 1.556; O -1.281 -1.752 0.386; O 1.240 1.771 -0.442; H 1.942 -0.760 -1.865; H 1.118 -2.034 -1.558; H -1.274 0.945 -2.299; H -2.114 1.431 -1.097; H 1.499 -0.196 2.334; H 2.279 -0.994 1.266; H -1.829 -2.073 -0.349; H -0.864 -2.542 0.766; H 0.889 2.430 0.200; H 2.189 1.693 -0.255", "forms_compared_with_outer_waters": {"about": "Each is from its own search, and as DFT left it. Their free energies are by ωB97M-V and the learned potential's vibrations, and are unsure by about 10 kJ/mol. ", "forms": [{"form": "[Mn(NO₃)(H₂O)₅]⁺", "spin": "sextet", "shape": "octahedral", "donors": {"O of NO₃": 1, "H₂O": 5}, "free_energy_kJ_per_mol": 0}, {"form": "[Mn(NO₃)(H₂O)₄]⁺", "spin": "sextet", "shape": "octahedral", "donors": {"O of NO₃": 2, "H₂O": 4}, "free_energy_kJ_per_mol": 3}]}, "its_clusters_with_outer_waters": [{"hydrogen_bonds_given_to_the_outer_waters": 9, "hydrogen_bonds_taken_from_them": 6, "ωB97M-V_charge_on_them_e": 0.37, "B3LYP-D4_bonds_to_the_centre_Å": {"O of NO₃": [2.296], "H₂O": [2.214, 2.215, 2.216, 2.217, 2.246]}, "ωB97M-V_chemical_potential_less_that_with_no_outer_waters_kJ_per_mol": -8.4}], "the_first_cluster's_B3LYP-D4_atoms_Å": "Mn 0.000 0.000 0.000; O -2.083 3.352 1.900; N -1.107 2.677 1.573; O -1.271 1.466 1.227; O 0.050 3.160 1.583; O 1.183 -1.295 -1.403; O -1.257 0.317 -1.794; O 1.351 -0.744 1.592; O -1.528 -1.396 0.791; O 1.354 1.712 -0.390; H 1.119 -0.908 -2.311; H 0.769 -2.195 -1.451; H -0.689 0.334 -2.606; H -1.894 1.079 -1.841; H 1.529 -0.026 2.255; H 2.224 -0.972 1.189; H -2.059 -1.754 0.046; H -1.070 -2.179 1.176; H 1.073 2.391 0.258; H 2.322 1.547 -0.201; O -3.967 0.950 0.545; H -3.063 1.044 0.912; H -4.048 0.007 0.333; O 1.695 1.389 3.227; H 2.618 1.684 3.281; H 1.247 2.068 2.686; O 0.669 0.125 -3.670; H 0.585 -0.104 -4.625; H 1.070 1.025 -3.610; O 3.496 -1.400 0.053; H 3.954 -2.270 0.130; H 2.797 -1.491 -0.634; O 3.938 1.261 0.115; H 4.506 1.562 -0.610; H 3.958 0.274 0.074; O -3.102 2.277 -1.705; H -3.732 2.263 -2.441; H -3.571 1.849 -0.948; O 1.644 2.596 -3.004; H 1.015 3.306 -3.208; H 1.491 2.383 -2.054; O 4.796 -3.806 0.364; H 4.240 -4.449 0.832; H 5.021 -4.245 -0.472; O 0.218 -3.413 1.518; H 0.245 -3.605 0.557; H 0.800 -2.638 1.641; O 0.414 -0.534 -6.338; H 0.958 -1.295 -6.594; H -0.491 -0.791 -6.579; O -2.447 -2.159 -1.682; H -3.311 -2.278 -2.102; H -2.137 -1.250 -1.915; O -0.147 -3.644 -1.294; H -1.036 -3.282 -1.517; H 0.020 -4.363 -1.921"}], "run_times": ["a search by a learned potential (OrbMol-v2, with a cheap continuum), with single points by B3LYP-D4 in C-PCM water in PySCF, 4 runs (3 to 22 atoms): 18 to 241 s each on 8 vCPUs (AMD EPYC, Intel Xeon).", "relaxation of the likeliest forms by B3LYP-D4 in C-PCM water, in PySCF, 4 runs (17 to 22 atoms): 168 to 893 s each on 8 vCPUs (AMD EPYC, Intel Xeon).", "a search by a learned potential (OrbMol-v2, with a cheap continuum), with single points and forces by B3LYP-D4 in C-PCM water in PySCF, 3 runs (20 to 23 atoms): 303 to 581 s each on 8 vCPUs (AMD EPYC).", "relaxation of the likeliest forms by B3LYP-D4 in C-PCM water, in PySCF, 2 runs (3 to 4 atoms): 17 to 21 s each on 4 vCPUs (AMD EPYC).", "vibrations by B3LYP-D4 in C-PCM water, in PySCF, 2 runs (3 to 4 atoms): 5 to 14 s each on 4 vCPUs (AMD EPYC, Intel Xeon).", "def2-TZVPD single points in PySCF, in four functionals in SMD water, and in ωB97M-V also in C-PCM and a vacuum, 10 runs (3 to 22 atoms): 11 to 790 s each on 4 vCPUs (AMD EPYC, Intel Xeon).", "vibrations by B3LYP-D4 in C-PCM water, in PySCF, 5 runs (16 to 22 atoms): 174 to 562 s each on 16 vCPUs (AMD EPYC, Intel Xeon).", "a search of outer waters by a learned potential (OrbMol-v2, with a cheap continuum), 9 runs (40 to 58 atoms): 530 to 1,579 s each on 32 vCPUs (AMD EPYC, Intel Xeon).", "relaxation with outer waters by B3LYP-D4 in C-PCM water, in PySCF, 8 runs (40 to 58 atoms): 320 to 1,452 s each on 16 vCPUs (AMD EPYC, Intel Xeon).", "def2-TZVPD single points in PySCF, in three functionals in SMD water, 3 runs (53 to 55 atoms): 1,291 to 1,921 s each on 16 vCPUs (AMD EPYC, Intel Xeon).", "def2-TZVPD single points in PySCF, in three functionals in SMD water, 3 runs (56 to 58 atoms): 956 to 1,075 s each on 32 vCPUs (AMD EPYC, Intel Xeon).", "vibrations with outer waters by B3LYP-D4 in C-PCM water, in PySCF, 13 runs (40 to 56 atoms): 1,091 to 3,230 s each on 32 vCPUs (AMD EPYC, Intel Xeon).", "def2-TZVPD single points in PySCF, in three functionals in SMD water, 3 runs (40 atoms): 1,095 to 1,129 s each on 8 vCPUs (Intel Xeon).", "relaxation of the likeliest forms by B3LYP-D4 in C-PCM water, in PySCF (23 atoms): 426 s on 16 vCPUs (Intel Xeon).", "relaxation with outer waters by B3LYP-D4 in C-PCM water, in PySCF (56 atoms): 841 s on 32 vCPUs (AMD EPYC)."]}